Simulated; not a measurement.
{"formula": "Ga", "space_group": "Cmce", "property": "Seebeck coefficient against doping and temperature", "of": {"carriers": "holes"}, "method": {"name": "Boltzmann equation at a constant relaxation time, on r²SCAN's bands with spin–orbit coupling", "program": "The DFT code and BoltzTraP2 26.3.1", "known_error": "In our tests on six undoped semimetals at 300 K, it had the wrong sign in four, and missed the measured coefficients by 9 to 177 μV/K. In later tests with the DFT code on ScAs and WSi₂, whose bands overlap by over 1 eV, it had the right signs, and missed their small coefficients by up to 7 μV/K. Our only test on a doped crystal whose bands overlap by over 0.1 eV in r²SCAN was Cu₃SbSe₄, which is really a semiconductor, and there it missed measured coefficients by up to 340 μV/K."}, "notes": ["Each mass is that of one parabolic band with as many holes and the same conductivity or Seebeck coefficient. Those are of the holes alone, and count the undoped crystal's own among them.", "The values without an axis are for grains of all orientations side by side.", "While one sign of carrier conducts, the coefficient depends on how the relaxation time changes with energy, and not on its length. The second set of values has scattering in proportion to the density of states, which in doped crystals missed measurements by more, nearly always falling short, and sometimes had the wrong sign. Among undoped semimetals it had the measured sign in CoSi, NbP, NbAs, TaAs and ScAs, but on r²SCAN's bands not in Fe₂VAl.", "Doping only moves the Fermi level in the static crystal's bands, which is crude at 10²¹ per cm³. Phonon drag and polarons are left out, and whether the crystal can be so doped or so heated isn't calculated."], "caution": "Some of these results are doubtful; see the notes after them.", "values": {"seebeck_coefficient_microvolt_per_K": null}, "structure": {"cell": {"a": 4.463, "b": 7.597, "c": 4.529}, "sites": [["Ga", "8f", 0, 0.1558, 0.0848]], "relaxed_in": "r²SCAN", "starting_structure": "a measured one from the Crystallography Open Database"}, "ground_state": {"method": "r²SCAN", "program": "dft", "energy_above_hull_meV_per_atom": 0, "magnetic_order": "none"}, "notes_on_the_results": {"notes": ["The interpolation misses further points by about 43 meV, which is more than our check allows. So the figures are only a guide, and aren't counted as this crystal's values.", "The undoped crystal's own electrons and holes change the coefficient by 10 μV/K or more up to 10²¹ per cm³ at 300 K, up to 10²¹ at 600 K and up to 10²¹ at 900 K, and the second set's often at heavier doping and lower temperature too. Those values hang on the overlap, and on giving electrons and holes the same relaxation time. r²SCAN can close a real gap.", "The bands have an overlap of 1.48 eV, against an overlap of 1.29 eV without spin–orbit coupling. A narrow gap or an overlap can change much with the method, and these results with it.", "Within 0.3 eV of their top, the valence bands have maxima at a point near k = (0.02, 0.42, 0.25) (4 valleys), at a point near k = (0, 0.29, 0.32) (4 valleys, 0.05 eV lower) and at a point near k = (0.1, 0, 0.25) (4 valleys, 0.20 eV lower). Here k is in the reciprocal axes of the conventional cell. Valleys with a barrier of under 15 meV between them count as one.", "BoltzTraP2 interpolated the bands from 611 k-points that symmetry leaves distinct, and misses further points in and around the overlap by about 43 meV.", "If the real crystal has a gap, even HSE06 may leave it too narrow or closed, since the structure was relaxed without one, which can move the bonds that set it.", "The undoped values hang on the overlap, and the coefficient above all on the assumption that electrons and holes have the same relaxation time. At 300, 600 and 900 K the two sets disagree even in its sign, so the bands alone don't settle it.", "The highest power factor is sought among the dopings of 10¹⁷ to 10²¹ per cm³ that give the coefficient the carriers' own sign, and leave the Fermi level within 0.5 eV of the overlap. At 300, 600 and 900 K it is still rising at one of those limits. At 300, 600 and 900 K its coefficient is under 100 μV/K in size, so the carriers' own conduction of heat would leave a poor thermoelectric."]}, "run_times": {"this_property": ["r²SCAN+SOC single point with band energies, 3 runs (4 atoms, 672 k-points): from 9 s (bands at 98 k-points) to 13 s (bands at 260 k-points) on 16 vCPUs (AMD EPYC), summing to 34 s.", "BoltzTraP2, band interpolation and Boltzmann transport (4 atoms, 7 bands, 611 irreducible k-points): 9 s on 4 vCPUs (AMD EPYC).", "BoltzTraP2, band interpolation and search for valleys (4 atoms, 7 bands, 611 irreducible k-points): 6 s on 4 vCPUs (AMD EPYC).", "Together these used 10 vCPU-minutes."]}}